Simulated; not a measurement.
{"formula": "FeSO3", "space_group": "Pnma", "property": "orbital make-up of the electronic states", "method": {"name": "r²SCAN+U (U = 2.5 eV on Fe), with Löwdin's projections of the states", "program": "our DFT code", "known_error": "In our tests on eleven compounds of Cr to Ni, VASP's U, which acts on other orbitals than our DFT code's, gave the d states 1 to 9 points more of the valence edge, in one made the lowest empty state another band's, and moved the d states' centre up by up to 0.4 eV and the anion's p down by up to 0.6 in the five where those were compared, while another choice of orbitals often changes a share by 10 to 60% of itself."}, "notes": ["Our DFT code projects the states on free atoms' orbitals, made orthogonal by Löwdin's method, and our own script averages over energy, so counts and shares are approximate.", "A shell's centre is the mean energy of the middle 80% of its filled states, over all its element's atoms, and its marks are the means around their 10% and 90% points. Its count includes its share of the bonds, so a formally empty shell has one too.", "What a shell has below the lowest energy that is counted, as in the 2s bands of N, O and F, is left out, so its count can be short.", "Energies are from the valence-band top, and states are counted down to −12 eV. A shell may have gaps between its marks, so its centre is a mean and needn't be a level. Weight in a distant band can pull a mark far out, and the centre too.", "The U lowers the filled states of the shell that it acts on and raises the empty ones, so these figures depend on its size.", "The shares of the highest filled and the lowest empty state are means over any states that are degenerate with them. Those within 0.3 eV can differ, since a flatter band nearby can outweigh that state.", "The rest of the states lies in shells that aren't named, such as most elements' outer s, or in no orbital, as between the atoms. Most metals' empty p shells aren't projected on, so their neighbours' counts and shares take in part of that weight.", "The remaining notes are on the crystal's structure and ground state.", "In our tests on oxides, the gap in r²SCAN with a U missed measured ones by 0.5 eV on average, and was about as often too wide as too narrow.", "r²SCAN+U can choose the wrong magnetic order, or give one to a crystal that really has none."], "caution": "The crystal's structure or ground state is in some doubt; see the notes after the results.", "values": {"filled_shells": {"Fe 3d": {"electrons_per_atom": 6.2, "centre_eV": -3.36, "lower_mark_eV": -5.9, "upper_mark_eV": -0.4}, "S 3p": {"electrons_per_atom": 2.1, "centre_eV": -6.03, "lower_mark_eV": -8.1, "upper_mark_eV": -1.0}, "O 2p": {"electrons_per_atom": 5.0, "centre_eV": -4.61, "lower_mark_eV": -8.5, "upper_mark_eV": -1.6}}, "shares_within_0.3_eV_of_the_valence_band_top_percent": {"Fe 3d": 83, "O 2p": 11, "S 3p": 3, "the rest": 3}, "shares_within_0.3_eV_of_the_conduction_band_bottom_percent": {"Fe 3d": 90, "O 2p": 3, "S 3p": 3, "the rest": 4}, "shares_of_the_highest_filled_state_percent": {"Fe 3d": 67, "O 2p": 17, "S 3p": 9, "the rest": 7}, "shares_of_the_lowest_empty_state_percent": {"Fe 3d": 86, "S 3p": 5, "O 2p": 3, "the rest": 6}}, "structure": {"cell": {"a": 6.104, "b": 7.612, "c": 4.868}, "sites": [["Fe", "4a", 0, 0, 0], ["S", "4c", 0.0568, 0.25, 0.4815], ["O", "4c", 0.0813, 0.25, 0.7983], ["O", "8d", 0.1897, 0.0883, 0.3837]], "relaxed_in": "r²SCAN+U (U = 2.5 eV on Fe)", "starting_structure": "a calculated one from the Open Quantum Materials Database"}, "ground_state": {"method": "r²SCAN+U", "program": "our DFT code", "energy_above_hull_meV_per_atom": 105, "magnetic_order": "antiferromagnetic"}, "notes_on_the_results": {"notes": ["The remaining notes are on the crystal's structure and ground state.", "Another structure of this formula, a measured one (COD 2106264) in space group R-3, lies 20 meV per atom below the crystal.", "The electrons with a U may settle in several states, and this is the lowest that a search found in this cell."]}, "run_times": {"this_property": ["Our DFT code, r²SCAN+U single point with density of states (20 atoms, 80 k-points, 864-point k-mesh for the density of states, spin-polarised): 69 s on 16 vCPUs (AMD EPYC)."]}}